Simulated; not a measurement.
{"formula": "NaMo2(PO4)3", "space_group": "C2", "property": "a calculation that gave no result", "of": {"calculation": "piezoelectricity"}, "method": {"name": "piezoelectricity, for the crystal as relaxed in r²SCAN+U (U = 2.7 eV on Mo)", "program": "dft"}, "notes": ["Perturbation theory here doesn't take r²SCAN+U with spin. So this calculation moves atoms for the vibrations and the Born charges, and takes the electronic permittivity from HSE06, or failing that from PBEsol. It also repeats the whole in PBEsol, for comparison.", "The remaining notes are on the crystal's structure and ground state.", "The gap in r²SCAN+U may be too narrow, but a U on Mo or W can also open a gap in a crystal that is really a metal.", "r²SCAN+U can choose the wrong magnetic order, or give one to a crystal that really has none.", "With a U, an order of the d orbitals can distort a crystal far more than it really does."], "structure": {"cell": {"a": 15.146, "b": 8.654, "c": 8.919, "beta": 124.48}, "sites": [["Na", "4c", 0.2475, 0, 0.2507], ["Mo", "4c", 0.1058, 0.4968, 0.318], ["Mo", "4c", 0.1056, 0.9974, 0.8186], ["P", "2a", 0, 0.2067, 0], ["P", "2b", 0, 0.2889, 0.5], ["P", "4c", 0.1437, 0.8529, 0.4968], ["P", "4c", 0.1454, 0.64, 0.9983], ["O", "4c", 0.0416, 0.9127, 0.3217], ["O", "4c", 0.0475, 0.5766, 0.8246], ["O", "4c", 0.0614, 0.1894, 0.6719], ["O", "4c", 0.0631, 0.305, 0.174], ["O", "4c", 0.0834, 0.1078, 0.0003], ["O", "4c", 0.0828, 0.3891, 0.4982], ["O", "4c", 0.1459, 0.8828, 0.6662], ["O", "4c", 0.1481, 0.5986, 0.1674], ["O", "4c", 0.1523, 0.6756, 0.4867], ["O", "4c", 0.1523, 0.8171, 0.9948], ["O", "4c", 0.2372, 0.9266, 0.5029], ["O", "4c", 0.2436, 0.5718, 0.011]], "relaxed_in": "r²SCAN+U (U = 2.7 eV on Mo)", "starting_structure": "a measured one from the Crystallography Open Database"}, "ground_state": {"method": "r²SCAN+U", "program": "dft", "energy_above_hull_meV_per_atom": 0, "magnetic_order": "antiferromagnetic"}, "notes_on_the_results": {"notes": ["Under a small strain the magnetic atoms' orbitals changed their filling, so the response couldn't be followed.", "The remaining notes are on the crystal's structure and ground state.", "The crystal's relaxation began in space group R-3c with 36 atoms in the primitive cell, and didn't keep that symmetry."]}, "run_times": {"this_calculation": ["r²SCAN+U finite-difference Γ-point phonons with their ground state (72 atoms, 18 k-points, spin-polarised): 1.8 h on 16 vCPUs (Intel Xeon).", "r²SCAN+U single point with Berry-phase polarisation, 115 runs (72 atoms, 48 k-points, spin-polarised): 90 s to 7.5 min each on 16 vCPUs, summing to 8.8 h.", "HSE06 single point (72 atoms, 4 k-points, spin-polarised): 47 min on 16 vCPUs (Intel Xeon).", "HSE06 DFPT permittivity and Born charges with their ground state (72 atoms, 4 k-points, further k-points of its own for the field's response, spin-polarised): 31 min on 32 vCPUs (Intel Xeon).", "Together these used 199 vCPU-hours."]}}